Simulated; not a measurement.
{"formula": "Sc4Ir3Zn", "space_group": "I4/mmm", "property": "Bader charges", "method": {"name": "r²SCAN, with Bader's analysis of the density", "program": "our DFT code", "known_error": "In our tests on over 100 crystals, our DFT code's and VASP's mean charges of an element differed by 0.01 e in the median, and by about 0.3 e at most, in perchlorates, where our DFT code's match a calculation with all the electrons."}, "notes": ["Sites are numbered by element in the order of the structure's list, and are given only where an element's atoms differ by 0.05 e or more.", "A Bader charge is not an oxidation state: in a salt it's usually smaller, and in an alloy it also counts how the atoms share the space.", "Our own script averages the atoms' charges, and gives any maximum of the density on a bond between two like atoms of a non-metal or metalloid to those atoms.", "Electrons between the atoms, as in an electride, count as an atom's unless the density has a maximum there.", "The values leave out spin–orbit coupling."], "values": {"mean_charges_e": {"Sc": 1.6, "Ir": -1.92, "Zn": -0.64}, "charges_of_unlike_sites_e": {"Ir1": -2.18, "Ir2": -1.79}, "mean_basin_volumes_Å3": {"Sc": 10.0, "Ir": 25.8, "Zn": 18.0}}, "structure": {"cell": {"a": 4.535, "c": 13.173}, "sites": [["Sc", "8g", 0, 0.5, 0.1267], ["Ir", "2a", 0, 0, 0], ["Ir", "4e", 0, 0, 0.2513], ["Zn", "2b", 0, 0, 0.5]], "relaxed_in": "r²SCAN", "starting_structure": "a calculated one from the Alexandria database"}, "ground_state": {"method": "r²SCAN", "program": "our DFT code", "energy_above_hull_meV_per_atom": 15, "magnetic_order": "none"}, "notes_on_the_results": {"notes": ["The remaining notes are on the crystal's structure and ground state.", "The crystal lies 15 meV per atom above another structure of this formula, one built by analogy with a form of Sc₄Pt₃Zn, in space group R-3m."]}, "run_times": {"this_property": ["Our DFT code, r²SCAN single point with Bader charges (8 atoms, 800 k-points): 21 s on 4 vCPUs (AMD EPYC)."]}}